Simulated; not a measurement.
{"formula": "BiInO3", "space_group": "Pna2_1", "property": "electric field gradients and quadrupole couplings", "method": {"name": "r²SCAN", "program": "dft", "known_error": "In our tests on 74 crystals, 83 quadrupole couplings of various elements lay typically 10% from the measured ones, and within 25% four times in five, though small ones can be far off."}, "notes": ["The gradients are for atoms at rest. Vzz is the tensor's principal value of largest size. A coupling is the size of eQVzz/h, for the isotope's tabulated quadrupole moment Q (Stone, IAEA, INDC(NDS)-0833, 2021, and for Bi arXiv:2503.19488). A site's number counts its element's sites in the structure's order. The gradients are calculated with harder PAW data than usual, which can change the gradients at elements other than Bi by about a tenth.", "Spin–orbit coupling is left out, which can move the gradients at and beside Bi and In. In our tests it moved some heavy elements' by next to nothing, and Bi's in Bi₂Se₃ by over half.", "The remaining notes are on the crystal's structure and ground state.", "With spin–orbit coupling a gap in r²SCAN is usually too narrow, so it needn't be nearer the real one than the gap without."], "structure": {"cell": {"a": 5.964, "b": 5.624, "c": 8.437}, "sites": [["Bi", "4a", 0.062, 0.0049, 0], ["In", "4a", 0.0023, 0.5024, 0.2208], ["O", "4a", 0.0457, 0.6109, 0.4619], ["O", "4a", 0.1671, 0.163, 0.2253], ["O", "4a", 0.2046, 0.1971, 0.6427]], "relaxed_in": "r²SCAN", "starting_structure": "a calculated one from the Materials Project"}, "values": {"sites": {"Bi": {"Vzz_1e21_V_per_m2": -34.5, "asymmetry": 0.58, "Vzz_axis": "towards a neighbouring O", "isotope": "209Bi", "quadrupole_coupling_size_MHz": 352, "highest_NQR_line_MHz": 57.0}, "In": {"Vzz_1e21_V_per_m2": 3.59, "asymmetry": 0.36, "isotope": "115In", "quadrupole_coupling_size_MHz": 67.1, "highest_NQR_line_MHz": 11.1}, "O1": {"Vzz_1e21_V_per_m2": -3.82, "asymmetry": 0.8, "isotope": "17O", "quadrupole_coupling_size_MHz": 2.37, "highest_NQR_line_MHz": 0.647}, "O2": {"Vzz_1e21_V_per_m2": -6.93, "asymmetry": 0.14, "isotope": "17O", "quadrupole_coupling_size_MHz": 4.29, "highest_NQR_line_MHz": 1.28}, "O3": {"Vzz_1e21_V_per_m2": -3.54, "asymmetry": 0.64, "isotope": "17O", "quadrupole_coupling_size_MHz": 2.19, "highest_NQR_line_MHz": 0.616}}}, "ground_state": {"method": "r²SCAN", "program": "dft", "energy_above_hull_meV_per_atom": 29, "magnetic_order": "none"}, "notes_on_the_results": {"notes": ["By Löwdin's projections, Bi's p orbital along the axis of Vzz holds 0.60 electrons, and the two across it 0.52 each on average. These counts move charge from anions to cations, so they compare only between sites with like neighbours, and to about 0.03 electron. So small an imbalance says little about the gradient.", "The remaining notes are on the crystal's structure and ground state.", "Without spin–orbit coupling, a wide gap in r²SCAN of an oxide of Bi is typically within about 10% of the measured edge of absorption."]}, "run_times": {"this_property": ["r²SCAN single point with electric field gradients (20 atoms, 150 k-points, 800 eV cutoff): 57 s on 4 vCPUs (AMD EPYC).", "r²SCAN single point (20 atoms, 150 k-points): 32 s on 4 vCPUs (AMD EPYC).", "Together these used 5.9 vCPU-minutes."]}}